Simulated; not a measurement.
{"formula": "K3NaRu2O8", "space_group": "C2/c", "property": "dielectric response", "method": {"name": "r²SCAN finite displacements for the vibrations and the Born charges, by forces and Berry phases, and HSE06 perturbation theory for the electronic permittivity, at 0 K, in its magnetic order", "program": "dft", "known_error": "In our tests of this method on magnetic insulators in which HSE06 gave a value, most of them with a U, the electronic permittivity was typically 5% from the measured one (12 crystals, whose mean errors reached 10%), and the static one typically 7% (15, many measured at room temperature, whose mean errors reached 21%), but no tested crystal had a moment on a 4d or 5d metal."}, "notes": ["Perturbation theory here doesn't take r²SCAN with spin, so the electronic permittivity is HSE06's, on the same structure.", "The indices and the reflectance, at normal incidence, hold well below the gap and above the vibrations, and the polarisability is by Clausius and Mossotti's relation. A single permittivity is a mean over directions, and the single index and the reflectance follow from the mean electronic permittivity. The principal indices are listed lowest first, and the birefringence is their spread.", "Tensors have x along a and y in the plane of a and b, and a Born tensor is that of the atom at its site's listed position, with a row for each direction of the field. An element's sites are numbered in the structure's order.", "The listed frequencies are harmonic, at Γ and transverse, with each degenerate set given once. Stability away from Γ wasn't calculated.", "The remaining notes are on the crystal's structure and ground state.", "r²SCAN can choose the wrong magnetic order, or give one to a crystal that really has none."], "caution": "Some of these results are doubtful; see the notes after them.", "structure": {"cell": {"a": 10.244, "b": 5.958, "c": 15.145, "beta": 91.42}, "sites": [["K", "4e", 0, 0.0672, 0.25], ["K", "8f", 0.1706, 0.4705, 0.9188], ["Na", "4a", 0, 0, 0], ["Ru", "8f", 0.1648, 0.4749, 0.6427], ["O", "8f", 0.0677, 0.2336, 0.6234], ["O", "8f", 0.0836, 0.305, 0.0824], ["O", "8f", 0.1818, 0.4316, 0.2521], ["O", "8f", 0.1851, 0.0481, 0.4128]], "relaxed_in": "r²SCAN", "starting_structure": "a calculated one from the Materials Project"}, "values": {"static_permittivity": null, "electronic_permittivity": 2.88, "ionic_permittivity": null, "refractive_index": 1.7, "principal_refractive_indices": [1.686, 1.694, 1.709], "birefringence": 0.023, "reflectance_below_the_gap": 0.067, "electronic_polarisability_Å3_per_formula_unit": 21.2, "static_permittivity_tensor": null, "electronic_permittivity_tensor": [[2.84, 0, 0], [0, 2.87, 0], [0, 0, 2.92]], "born_charges_e": [{"site": "K1", "mean": 1.23, "tensor": [[1.34, 0, -0.11], [0, 1.42, 0], [-0.05, 0, 0.92]]}, {"site": "K2", "mean": 1.2, "tensor": [[1.09, 0.01, 0.02], [-0.04, 1.06, -0.05], [-0.01, -0.12, 1.44]]}, {"site": "Na", "mean": 1.46, "tensor": [[1.48, 0, 0.09], [0.08, 1.48, -0.21], [-0.07, 0.16, 1.41]]}, {"site": "Ru", "mean": 3.15, "tensor": [[3.03, -0.13, 0.02], [-0.12, 3.15, 0.32], [0.12, 0.04, 3.27]]}, {"site": "O1", "mean": -1.44, "tensor": [[-1.43, -0.69, -0.23], [-0.74, -2.05, -0.28], [-0.17, -0.07, -0.85]]}, {"site": "O2", "mean": -1.42, "tensor": [[-1.3, -0.52, -0.39], [-0.41, -1.62, -0.45], [-0.23, -0.47, -1.33]]}, {"site": "O3", "mean": -1.39, "tensor": [[-0.73, -0.04, -0.12], [-0.05, -1.0, 0.62], [-0.16, 0.57, -2.43]]}, {"site": "O4", "mean": -1.44, "tensor": [[-2.07, 0.14, 0.7], [0.31, -0.99, -0.15], [0.51, 0.07, -1.25]]}], "infrared_active_frequencies_cm-1": [33, 37, 70, 70, 89, 90, 98, 104, 108, 112, 114, 119, 120, 125, 139, 149, 160, 177, 179, 180, 202, 202, 211, 213, 228, 230, 247, 250, 262, 263, 265, 283, 295, 311, 763, 764, 792, 793, 816, 825, 854, 858], "permittivity_that_each_adds": null, "other_optical_frequencies_cm-1": [46, 49, 64, 67, 69, 71, 84, 90, 94, 97, 99, 113, 113, 118, 119, 122, 129, 141, 157, 164, 178, 225, 226, 258, 262, 270, 272, 275, 276, 298, 303, 755, 756, 784, 785, 826, 852, 858, 877], "highest_polar_longitudinal_frequency_cm-1": 881}, "ground_state": {"method": "r²SCAN", "program": "dft", "energy_above_hull_meV_per_atom": 21, "magnetic_order": "antiferromagnetic"}, "notes_on_the_results": {"notes": ["The static permittivity is too unsure to count as a result. A polar vibration, at 37 cm⁻¹, is too near zero to tell whether the crystal would distort, since for such a vibration a real frequency under 60 cm⁻¹ can't be told from an imaginary one. As calculated, the static permittivity would be 9.31 along b, and from 6.76 to 10.5 in the plane of a and c, with a mean of 8.84. The lowest vibration that adds 0.1 or more is at 33 cm⁻¹ (kinetic energy 46% Ru, 27% O and 21% K). The polar vibrations' mean frequency, weighted by what each adds and taken over inverse squares, is only roughly 76 cm⁻¹.", "The lowest optical vibration's kinetic energy is 46% Ru, 27% O and 21% K, and the highest one's 88% O and 12% Ru.", "Where the gap without exact exchange is narrow or closed, as it is here, HSE06's electronic permittivity can be far off.", "The structure's symmetry forbids piezoelectricity.", "For comparison, the crystal was relaxed again and calculated wholly in PBEsol, with a U of 3.5 eV on Ru. Its volume there is 0.5% smaller. Its gap on the k-mesh is then 1.17 eV. That gives a mean electronic permittivity of 3.35 and a static one of 10.6, with the lowest vibration at 29 cm⁻¹. That relaxation, and any run in PBEsol with phonons or Berry phases, count in this record's times, but not in its values.", "The remaining notes are on the crystal's structure and ground state.", "Without a U, the gap in r²SCAN of a compound with moments on an open d shell can be several times too narrow.", "The ground state leaves out spin–orbit coupling, which is strong on Ru, and can change or remove the moments, and with them the order and any gap."]}, "run_times": {"this_property": ["r²SCAN finite-difference Γ-point phonons with their ground state (56 atoms, 24 k-points, spin-polarised): 52 min on 16 vCPUs (Intel Xeon).", "r²SCAN single point with Berry-phase polarisation, 43 runs (56 atoms, 84 k-points, spin-polarised): 70 s to 10 min each on 16 vCPUs, summing to 4.5 h.", "HSE06 single point (56 atoms, 12 k-points, spin-polarised): 3.4 min on 16 vCPUs (Intel Xeon).", "HSE06 DFPT permittivity and Born charges with their ground state (56 atoms, 12 k-points, further k-points of its own for the field's response, spin-polarised): 49 min on 32 vCPUs (Intel Xeon).", "PBEsol+U single point, 3 runs (56 atoms, spin-polarised): from 14 s (12 k-points) to 49 s (40 k-points) on 16 vCPUs (Intel Xeon), summing to 83 s.", "PBEsol+U search for the lowest filling of the orbitals (56 atoms, 4 k-points, spin-polarised, light settings): 39 s on 4 vCPUs (Intel Xeon).", "PBEsol+U relaxation (56 atoms, 12 k-points, spin-polarised, 5 steps): 26 s on 16 vCPUs (Intel Xeon).", "PBEsol+U single point with band energies, 3 runs (56 atoms, 40 k-points, spin-polarised): from 74 s (bands at 32 k-points) to 94 s (bands at 46 k-points) on 16 vCPUs (Intel Xeon), summing to 4.1 min.", "PBEsol+U DFPT Γ-point phonons, permittivity and Born charges with their ground state (56 atoms, 24 k-points, further k-points of its own for the field's response, spin-polarised): 45 min on 16 vCPUs (Intel Xeon).", "Together these used 127 vCPU-hours."]}}